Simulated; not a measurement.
{"material": "amorphous Ge₄₉In₁₃Te₃₈", "family": "selector and phase-change alloys", "design": {"base": "Ge", "second": "Te", "second_percent": 38, "third": "In", "third_percent": 13, "fourth": null, "fourth_percent": 0}, "nominal_atomic_percent": {"Ge": 49.0, "In": 13.0, "Te": 38.0}, "method": "A learned potential (a NEP) cooled 6 melts of about 100 atoms (starting temperature 1200 K) at 0.7 K/ps, under 0.3 GPa, and another, PET-MAD, annealed them. r²SCAN+rVV10 then relaxed each glass's atoms and volume at 0 K. The melts were cooled under a load, which was chosen to bring six trial glasses near their measured densities. So fast a quench leaves more disorder than a real glass has, and the composition may really crystallise or unmix. VASP then calculated the cells in r²SCAN+rVV10 at one k-point, without spin. A cell counts as relaxed if no force is over 0.15 eV/Å. A learned potential proposes how the ions follow a strain or a field, and directions in which it slides are pinned. That can leave one cell's modulus a fifth too high. The moduli are Voigt's averages, an upper bound. Neighbours are counted within 0.4 Å of the sum of their covalent radii but not across four-membered rings, and their means are over the atoms. The mean bond length averages each kind of bond's median. The formation energy is from the elements' crystals and molecules, whose runs had their own cutoff and k-meshes, with no correction. The electrons' responses are plain r²SCAN's. The spectrum is of independent electrons on a finer mesh, with the empty bands raised by HSE06's shift. Tauc's line is fitted where α is 100,000 to 400,000 per cm. The index is at 1550 nm, from that spectrum alone. The index leaves out the defects' absorption, below the Tauc gap or under 0.25 eV in r²SCAN. A nearly gapless cell's index can be a fifth from the others'.", "check_against_measurements": {"summary": "Against measurements on chalcogenide films and glasses, this method's mean error, and its root-mean-square error in a change, were: density 3% low and 4% (32 cases, and 1 with no value); Young's modulus 14% low and 20% (32 cases); index 7% high and 11% (18 cases); dielectric constant κ 4% high and 24% (8 cases, and 2 with no value); Tauc gap 22% low and 29% (27 cases). Over amorphous materials of all sorts, they were 1% high and 2% for 50 bond lengths, and 1% high and 13% for 53 coordination numbers. Between like materials the Tauc gap did no better than predicting no change. There were too few cases to judge dielectric constant κ. No formation energy or thermal conductivity was compared.", "properties": {"density": {"bar": "met", "least_change_taken_as_resolved": "10%"}, "Young's modulus": {"bar": "missed, with an error in a change of 20%, against a bar of 13% and 44% for predicting no change", "least_change_taken_as_resolved": "22%"}, "refractive index": {"bar": "missed, with an error in a change of 11%, against a bar of 3.5% and 22% for predicting no change", "least_change_taken_as_resolved": "13%"}, "mean bond length": {"bar": "missed, with an error in a change of 2.7% among films, against a bar of 2% and 22% for predicting no change", "least_change_taken_as_resolved": "4%"}, "mean coordination number": {"bar": "missed, with an error in a change of 13% (15% among films), against a bar of 10% and 69% for predicting no change", "least_change_taken_as_resolved": "17%"}}, "failed": {"Tauc gap, between like materials": "an error in a change of 29%, against a bar of 9% and 24% for predicting no change"}}, "caution": "Some of these results are doubtful; see the notes after them.", "density_g_per_cm3": {"mean": 5.672, "standard_error": 0.033, "cells": 6}, "youngs_modulus_gpa": {"mean": 40.501, "standard_error": 1.848, "cells": 6}, "refractive_index": {"mean": 4.775, "standard_error": 0.077, "cells": 4}, "mean_coordination": {"mean": 3.413, "standard_error": 0.029, "cells": 6}, "mean_bond_length_angstrom": {"mean": 2.69, "standard_error": 0.004, "cells": 6}, "formation_energy_ev_per_atom": {"mean": 0.0, "standard_error": 0.004, "cells": 6}, "reuss_lower_bound_on_youngs_modulus_gpa": 38.51, "neighbours": {"Ge": {"Ge": {"number": 2.333, "median_distance_angstrom": 2.502}, "In": {"number": 0.197, "median_distance_angstrom": 2.766}, "Te": {"number": 1.313, "median_distance_angstrom": 2.699}}, "In": {"Ge": {"number": 0.744, "median_distance_angstrom": 2.766}, "In": {"number": 0.051, "median_distance_angstrom": 2.872}, "Te": {"number": 2.987, "median_distance_angstrom": 2.93}}, "Te": {"Ge": {"number": 1.693, "median_distance_angstrom": 2.699}, "In": {"number": 1.022, "median_distance_angstrom": 2.93}}}, "notes_on_the_results": {"remarks": ["Cell 1 gave no response to a field. Its gap in r²SCAN is under 0.25 eV, which is too narrow for a finite field.", "Cell 2 gave no response to a field. Its gap in r²SCAN is under 0.25 eV, which is too narrow for a finite field.", "Cell 3 gave no response to a field. Its gap in r²SCAN is under 0.25 eV, which is too narrow for a finite field.", "Cell 4's response to a field is kept, but is doubtful. Its gap in r²SCAN is under 0.25 eV on the spectrum's finer mesh, and defect levels often inflate such a cell's ε∞, which here is 21.1.", "HSE06's highest filled and lowest empty levels at Γ, which may be a defect's, lie 0.24, 0.48, 0.50, 0.57 eV apart in the cells. It puts the six levels on each side of the gap 0.22 eV further apart, on average, than r²SCAN does.", "No Tauc gap is given, since the fitted line ends below the cells' lowest transitions.", "The cells' own indices are 4.817, 4.608, 4.964, 4.725, and those cells' mean density is 5.691 g/cm³.", "These cells' mean spectrum absorbs at the index's wavelength (α is about 100,000 cm⁻¹), so that figure is the real part."]}, "run_times": ["melt and quench on a learned NEP in LAMMPS, and an anneal on PET-MAD-S 1.6, 6 runs (97 to 103 atoms): 997 to 1,131 s each on 4 vCPUs (AMD EPYC).", "r²SCAN+rVV10 relaxation in VASP, 6 runs (97 to 103 atoms): 614 to 1,138 s each on 16 vCPUs (AMD EPYC, Intel Xeon).", "r²SCAN response to a field in VASP, with no result, 3 runs: 54 to 154 s each on 16 vCPUs (AMD EPYC, Intel Xeon).", "r²SCAN+rVV10 elastic constants in VASP, 6 runs (97 to 103 atoms): 586 to 1,558 s each on 16 vCPUs (AMD EPYC, Intel Xeon).", "HSE06 levels in VASP, 4 runs (97 to 103 atoms): 143 to 205 s each on 16 vCPUs (AMD EPYC).", "r²SCAN optical spectrum in VASP, 4 runs (97 to 103 atoms): 513 to 1,023 s each on 16 vCPUs (AMD EPYC).", "r²SCAN response to a field in VASP (103 atoms): 2,571 s on 16 vCPUs (AMD EPYC).", "r²SCAN+rVV10 force constants in VASP (103 atoms): 570 s on 16 vCPUs (Intel Xeon)."]}